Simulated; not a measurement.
{"formula": "BaSr2O3", "space_group": "P-3m1", "property": "Seebeck coefficient against doping and temperature", "of": {"carriers": "holes"}, "method": {"name": "Boltzmann equation at a constant relaxation time, on HSE06's bands with spin–orbit coupling, as our own script fitted them to its levels and r²SCAN's", "program": "The DFT code and BoltzTraP2 26.3.1", "known_error": "In our only tests with gaps over 1 eV in r²SCAN, on three oxides and TiCoSb, whose gaps reach 2.2 eV, it fell short of all 14 measured coefficients, typically by a third. Our checks add no k-points between the lines that a note describes, so a value can occasionally be off by several times what they show, above all where many bands cross near an edge, as in a supercell."}, "notes": ["Each mass is that of one parabolic band with as many holes and the same conductivity or Seebeck coefficient.", "The values without an axis are for grains of all orientations side by side.", "While one sign of carrier conducts, the coefficient depends on how the relaxation time changes with energy, and not on its length. The second set of values has scattering in proportion to the density of states, which in doped crystals missed measurements by more, nearly always falling short, and sometimes had the wrong sign.", "Doping only moves the Fermi level in the static crystal's bands, which is crude at 10²¹ per cm³. Phonon drag and polarons are left out, and whether the crystal can be so doped or so heated isn't calculated.", "The remaining notes are on the crystal's structure and ground state.", "The gap in r²SCAN is typically 20 to 30% too narrow, by our tests."], "caution": "Some of these results are doubtful; see the notes after them.", "structure": {"cell": {"a": 3.731, "c": 9.195}, "sites": [["Ba", "1a", 0, 0, 0], ["Sr", "2d", "1/3", "2/3", 0.3404], ["O", "1b", 0, 0, 0.5], ["O", "2d", "1/3", "2/3", 0.8189]], "relaxed_in": "r²SCAN", "starting_structure": "a calculated one from the Open Quantum Materials Database"}, "values": {"net_doping_per_cm3": [1e+18, 1e+19, 1e+20, 1e+21], "seebeck_coefficient_microvolt_per_K": {"300 K": [731, 534, 342, 182], "600 K": [861, 663, 465, 274], "900 K": [912, 714, 516, 319]}, "seebeck_coefficient_with_scattering_by_density_of_states_microvolt_per_K": {"300 K": [616, 418, 225, 71], "600 K": [753, 554, 358, 173], "900 K": [834, 636, 438, 247]}, "seebeck_coefficient_by_axis_microvolt_per_K": {"a": {"300 K": [737, 540, 348, 188], "600 K": [864, 666, 468, 276], "900 K": [912, 714, 516, 319]}, "c": {"300 K": [721, 523, 331, 172], "600 K": [855, 656, 459, 269], "900 K": [912, 713, 515, 319]}}, "conductivity_over_relaxation_time_1e18_per_ohm_m_s": {"300 K": [0.016, 0.16, 1.6, 14], "600 K": [0.011, 0.11, 1.1, 10], "900 K": [0.0082, 0.082, 0.82, 8.0]}, "conductivity_over_relaxation_time_by_axis_1e18_per_ohm_m_s": {"a": {"300 K": [0.016, 0.16, 1.5, 14], "600 K": [0.011, 0.11, 1.1, 10], "900 K": [0.0083, 0.083, 0.83, 8.1]}, "c": {"300 K": [0.017, 0.17, 1.7, 15], "600 K": [0.011, 0.11, 1.1, 10], "900 K": [0.0081, 0.081, 0.8, 7.8]}}, "fermi_level_below_the_valence_band_top_eV": {"300 K": [-0.14, -0.08, -0.02, 0.05], "600 K": [-0.38, -0.26, -0.14, -0.01], "900 K": [-0.64, -0.46, -0.28, -0.1]}, "conductivity_mass_in_electron_masses": {"300 K": [1.7, 1.7, 1.8, 2.0], "600 K": [2.6, 2.6, 2.6, 2.8], "900 K": [3.4, 3.4, 3.4, 3.5]}, "seebeck_mass_in_electron_masses": {"300 K": [6.3, 6.3, 6.6, 8.2], "600 K": [8.6, 8.6, 8.7, 8.9], "900 K": [8.5, 8.5, 8.5, 8.5]}, "highest_power_factor_over_relaxation_time_1e10_W_per_m_K2_s": {"300 K": 47, "600 K": 77, "900 K": 81}, "doping_at_that_power_factor_per_cm3": {"300 K": 1e+21, "600 K": 1e+21, "900 K": 1e+21}, "seebeck_coefficient_at_that_power_factor_microvolt_per_K": {"300 K": 182, "600 K": 274, "900 K": 319}, "gap_of_these_bands_eV": 4.1}, "ground_state": {"method": "r²SCAN", "program": "dft", "energy_above_hull_meV_per_atom": 20, "magnetic_order": "none"}, "notes_on_the_results": {"notes": ["The bands are r²SCAN's, corrected by a fit to HSE06's own levels at 58 k-points. Near the edges the fit misses a point that is left out of it by about 3 meV, on average.", "The bands have a gap of 4.10 eV, against a gap of 3.14 eV in r²SCAN with spin–orbit coupling.", "Within 0.3 eV of their top, the valence bands have maxima at M (3 valleys), at Γ (one valley, 0.04 eV lower), at M (3 valleys, 0.06 eV lower), at Γ (one valley, 0.06 eV lower) and further off at other points. Valleys with a barrier of under 15 meV between them count as one. Where two bands cross, the interpolation can make the crossing look like a valley.", "The sums count the calculated bands' states within 1.2 eV of the band edges, with BoltzTraP2's limit on the Fermi function's argument (fd._FD_XMAX) set to 60. For the second set, our script finds the mean squared velocity at each energy in bins of 0.005 meV, on up to eight randomly shifted k-meshes.", "BoltzTraP2 interpolated the bands from 600 k-points that symmetry leaves distinct, and misses further points near the edges by about 1 meV. The crystal's lattice planes lie up to 9.2 Å apart, so each k-point near a band edge was put on a line of 16 across the zone, at right angles to those planes. As a check, the sums were repeated with lines of half as many, and with a Fourier series that is smoother from one line to the next, each time with other random shifts. That changes the given tables of Seebeck coefficients and conductivities by 2% or less, with a coefficient's size taken as at least 86 μV/K and at most 500.", "The highest power factor is sought among the dopings of 10¹⁷ to 10²¹ per cm³ that give the coefficient the carriers' own sign, and leave the Fermi level within 0.5 eV of the gap. At 300, 600 and 900 K it is still rising at one of those limits."]}, "run_times": {"this_property": ["r²SCAN+SOC single point with band energies, 4 runs (6 atoms, 72 k-points): from 9 s (bands at 50 k-points) to 14 s (bands at 125 k-points) on 16 vCPUs, summing to 48 s.", "r²SCAN+SOC single point with band energies, 3 runs (6 atoms, 72 k-points): from 17 s (bands at 10 k-points) to 29 s (bands at 34 k-points) on 4 vCPUs (AMD EPYC), summing to 66 s.", "Gaussian-process model of a hybrid's correction to the bands, 3 runs: 1 to 2 s each on 4 vCPUs (AMD EPYC), summing to 4 s.", "HSE06+SOC single point with band energies, 2 runs (6 atoms, 50 k-points, light settings): 37 s (bands at 20 k-points) and 38 s (bands at 28 k-points) on 16 vCPUs (AMD EPYC).", "BoltzTraP2, band interpolation and Boltzmann transport, 3 runs (6 atoms, 9 bands): from 20 s to 29 s (both of those: 600 irreducible k-points) on 4 vCPUs (AMD EPYC), summing to 72 s.", "BoltzTraP2, band interpolation and search for valleys (6 atoms, 9 bands, 199 irreducible k-points): 5 s on 4 vCPUs (AMD EPYC).", "Together these used 43 vCPU-minutes."]}}